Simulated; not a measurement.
{"material": "amorphous Al₆₅Y₃₅ oxide", "family": "amorphous high-κ oxides", "design": {"base": "Al", "second": "Y", "second_percent": 35, "third": null, "third_percent": 0, "fourth": null, "fourth_percent": 0, "nitrogen": 0}, "nominal_atomic_percent": {"Al": 26.0, "O": 60.0, "Y": 14.0}, "method": "One cell of this glass, which learned potentials quenched from the melt and DFT then relaxed. One cell's values scatter about the glass's. Springs kept the hot anions from pairing. So fast a quench leaves more disorder than a real glass has, and the composition may really crystallise or unmix. VASP then calculated the cells in r²SCAN+rVV10 at one k-point, without spin. A cell counts as relaxed if no force is over 0.15 eV/Å. A learned potential proposes how the ions follow a strain or a field, and directions in which it slides are pinned. That can leave one cell's modulus a fifth too high. The moduli are Voigt's averages, an upper bound. Neighbours are counted within 1.32 times the cation's usual distance to its three nearest anions, and their means are over the cations. The mean bond length averages each kind of bond's median. The formation energy is from the elements' crystals and molecules, whose runs had their own cutoff and k-meshes, with no correction. The electrons' responses are plain r²SCAN's. The spectrum is of independent electrons on a finer mesh, with the empty bands raised by HSE06's shift. Tauc's line is fitted where α is 30,000 to 200,000 per cm, and no gap is given where it ends well below the cells' lowest transitions. The index is at 633 nm, from ε∞ in a finite field, with that spectrum's dispersion.", "check_against_measurements": {"summary": "Against measurements on dense films and bulk glasses of oxides and oxynitrides, this method's mean error, and its root-mean-square error in a change, were: density 1% low and 5% (45 cases); Young's modulus 18% low and 21% (29 cases); index 1% high and 3% (34 cases); dielectric constant κ 3% low and 37% (76 cases); Tauc gap 13% low and 23% (31 cases, and 1 with no value). Over amorphous materials of all sorts, they were 1% high and 2% for 50 bond lengths, and 1% high and 13% for 53 coordination numbers. No formation energy or thermal conductivity was compared.", "properties": {"density": {"bar": "met", "least_change_taken_as_resolved": "12%"}, "Young's modulus": {"bar": "missed, with an error in a change of 21% (23% among films), against a bar of 11% and 64% for predicting no change", "least_change_taken_as_resolved": "26%"}, "refractive index": {"bar": "missed, with an error in a change of 4.1% among films, against a bar of 3.5% and 19% for predicting no change", "least_change_taken_as_resolved": "7%"}, "dielectric constant κ": {"bar": "missed, with an error in a change of 37% (45% among films), against a bar of 15% and 90% for predicting no change", "least_change_taken_as_resolved": "57%"}, "Tauc gap": {"bar": "missed, with an error in a change of 23%, against a bar of 9% and 39% for predicting no change", "least_change_taken_as_resolved": "26%"}, "mean bond length": {"bar": "missed, with an error in a change of 2.7% among films, against a bar of 2% and 22% for predicting no change", "least_change_taken_as_resolved": "4%"}, "mean coordination number": {"bar": "missed, with an error in a change of 13% (15% among films), against a bar of 10% and 69% for predicting no change", "least_change_taken_as_resolved": "17%"}}}, "atoms_in_the_cell": {"Al": 26, "O": 60, "Y": 14}, "density_g_per_cm3": 3.997, "youngs_modulus_gpa": 112.223, "mean_coordination": 5.3, "mean_bond_length_angstrom": 2.031, "formation_energy_ev_per_atom": -3.454, "static_dielectric_constant": 11.919, "refractive_index": 1.796, "tauc_gap_ev": 5.935, "bulk_modulus_gpa": 81.456, "shear_modulus_gpa": 44.169, "electronic_dielectric_constant": 3.164, "hse06_gap_between_levels_at_gamma_ev": 5.539, "failures": [], "structure_from_the_learned_potential": {"cubic_cell_side_angstrom": 10.656, "positions_angstrom": {"Al": [[9.12, 4.656, 8.187], [5.995, 3.117, 1.776], [0.889, 0.9, 5.318], [1.324, 5.455, 10.459], [0.413, 3.128, 9.776], [2.579, 2.335, 3.639], [6.558, 8.741, 2.898], [5.316, 1.891, 7.442], [1.884, 7.514, 4.052], [1.401, 4.459, 4.696], [7.09, 4.946, 10.178], [7.716, 3.498, 6.079], [0.864, 10.184, 2.776], [1.117, 9.872, 7.866], [8.603, 2.554, 0.291], [3.539, 1.925, 1.205], [0.286, 2.965, 1.838], [4.535, 7.909, 4.757], [7.123, 9.334, 5.878], [9.488, 7.066, 0.54], [3.965, 0.092, 9.763], [6.551, 0.564, 0.906], [6.697, 5.79, 3.702], [1.141, 0.543, 10.114], [9.067, 4.039, 3.403], [6.688, 6.32, 7.172]], "O": [[9.296, 3.418, 9.487], [1.881, 0.475, 3.896], [8.104, 9.997, 7.211], [8.291, 5.874, 0.313], [2.336, 9.87, 9.176], [1.804, 0.348, 6.702], [0.82, 6.217, 4.739], [6.466, 7.077, 2.377], [4.389, 3.274, 8.143], [6.751, 4.953, 5.797], [9.492, 8.018, 1.985], [5.052, 6.298, 4.351], [8.16, 3.007, 4.47], [1.607, 4.378, 9.033], [1.178, 9.961, 0.995], [9.851, 0.853, 5.619], [2.782, 7.095, 8.713], [0.704, 8.761, 3.796], [9.294, 3.573, 6.848], [6.753, 1.598, 2.295], [0.177, 3.929, 3.445], [4.38, 3.47, 1.078], [0.494, 4.199, 0.606], [0.716, 1.876, 8.576], [4.324, 2.167, 5.915], [7.415, 5.127, 8.41], [0.401, 8.5, 7.096], [1.905, 2.337, 2.021], [9.923, 0.244, 2.661], [4.513, 8.958, 10.216], [0.492, 6.97, 10.613], [7.012, 2.286, 7.191], [9.115, 3.033, 1.929], [6.008, 4.369, 2.964], [4.082, 1.636, 2.994], [2.716, 1.371, 10.342], [7.787, 9.058, 4.139], [5.382, 8.828, 6.017], [2.904, 5.853, 0.377], [6.532, 7.703, 8.48], [1.535, 2.581, 5.164], [4.918, 0.833, 0.445], [2.793, 7.299, 2.576], [10.452, 10.269, 9.108], [5.579, 5.782, 10.507], [7.004, 3.385, 0.294], [4.884, 6.11, 7.276], [8.472, 5.659, 3.659], [7.982, 0.925, 10.543], [2.936, 7.817, 5.448], [8.671, 8.316, 10.18], [10.598, 1.741, 0.329], [4.741, 0.383, 8.196], [2.985, 4.194, 3.801], [7.0, 9.608, 1.425], [4.939, 9.094, 3.484], [7.813, 7.465, 6.216], [2.32, 4.668, 6.33], [10.038, 6.101, 8.024], [6.594, 0.336, 5.193]], "Y": [[6.524, 7.789, 0.023], [9.484, 7.585, 4.094], [3.987, 5.144, 9.174], [9.026, 8.211, 8.035], [2.364, 2.606, 7.351], [4.486, 4.531, 5.669], [1.349, 6.522, 7.143], [9.08, 1.248, 7.669], [4.575, 0.328, 4.656], [9.415, 10.013, 0.681], [4.469, 8.379, 7.973], [2.462, 8.115, 0.278], [8.273, 0.914, 3.923], [4.085, 5.462, 2.194]]}}, "structure_relaxed_by_dft": {"cubic_cell_side_angstrom": 10.648, "positions_angstrom": {"Al": [[9.114, 4.656, 8.187], [5.987, 3.113, 1.773], [0.895, 0.886, 5.308], [1.315, 5.451, 10.454], [0.417, 3.12, 9.769], [2.586, 2.333, 3.633], [6.57, 8.748, 2.894], [5.314, 1.894, 7.424], [1.871, 7.513, 4.055], [1.399, 4.45, 4.691], [7.084, 4.946, 10.179], [7.718, 3.502, 6.071], [0.864, 10.177, 2.776], [1.114, 9.86, 7.85], [8.597, 2.553, 0.284], [3.538, 1.922, 1.197], [0.284, 2.945, 1.837], [4.527, 7.905, 4.741], [7.113, 9.33, 5.881], [9.48, 7.064, 0.555], [3.96, 0.093, 9.745], [6.55, 0.569, 0.897], [6.694, 5.789, 3.694], [1.134, 0.537, 10.101], [9.06, 4.032, 3.396], [6.685, 6.316, 7.167]], "O": [[9.293, 3.412, 9.475], [1.898, 0.465, 3.891], [8.09, 9.995, 7.216], [8.296, 5.862, 0.31], [2.328, 9.867, 9.164], [1.814, 0.342, 6.692], [0.817, 6.207, 4.733], [6.478, 7.081, 2.381], [4.38, 3.267, 8.131], [6.748, 4.954, 5.793], [9.471, 8.018, 2.001], [5.05, 6.295, 4.345], [8.152, 3.001, 4.465], [1.599, 4.374, 9.023], [1.175, 9.949, 0.997], [9.848, 0.848, 5.626], [2.775, 7.09, 8.716], [0.695, 8.765, 3.812], [9.295, 3.585, 6.838], [6.757, 1.597, 2.288], [0.178, 3.916, 3.444], [4.376, 3.471, 1.063], [0.502, 4.182, 0.607], [0.72, 1.86, 8.576], [4.326, 2.181, 5.895], [7.41, 5.123, 8.409], [0.396, 8.491, 7.076], [1.905, 2.324, 2.017], [9.928, 0.273, 2.665], [4.512, 8.96, 10.201], [0.49, 6.967, 10.625], [7.011, 2.296, 7.184], [9.107, 3.045, 1.915], [6.001, 4.368, 2.957], [4.089, 1.63, 2.983], [2.71, 1.362, 10.336], [7.787, 9.075, 4.142], [5.381, 8.802, 6.013], [2.897, 5.847, 0.377], [6.531, 7.693, 8.471], [1.537, 2.569, 5.151], [4.916, 0.832, 0.436], [2.791, 7.309, 2.581], [10.438, 10.25, 9.094], [5.577, 5.789, 10.514], [6.995, 3.38, 0.289], [4.878, 6.097, 7.28], [8.469, 5.651, 3.667], [7.976, 0.927, 10.517], [2.933, 7.805, 5.445], [8.667, 8.311, 10.181], [10.583, 1.733, 0.325], [4.728, 0.393, 8.171], [2.983, 4.191, 3.794], [7.008, 9.612, 1.42], [4.949, 9.096, 3.481], [7.809, 7.467, 6.205], [2.307, 4.657, 6.322], [10.031, 6.103, 8.037], [6.571, 0.342, 5.207]], "Y": [[6.521, 7.795, 0.022], [9.468, 7.577, 4.118], [3.989, 5.13, 9.178], [9.022, 8.207, 8.036], [2.366, 2.594, 7.342], [4.482, 4.531, 5.665], [1.349, 6.515, 7.141], [9.067, 1.246, 7.679], [4.555, 0.324, 4.657], [9.404, 10.012, 0.688], [4.465, 8.356, 7.963], [2.463, 8.111, 0.281], [8.262, 0.905, 3.938], [4.082, 5.467, 2.188]]}}, "run_times": ["melt and quench on the learned potential PET-MAD-S 1.6 (with VASP's single points, to correct its pressure), 5 runs (100 atoms): 6,286 to 7,058 s each on 4 vCPUs (AMD EPYC).", "r²SCAN+rVV10 relaxation in VASP, 6 runs (100 atoms): 210 to 749 s each on 16 vCPUs (AMD EPYC, Intel Xeon).", "r²SCAN response to a field in VASP, 4 runs (100 atoms): 878 to 1,642 s each on 16 vCPUs (AMD EPYC, Intel Xeon).", "r²SCAN+rVV10 force constants in VASP, 4 runs (100 atoms): 420 to 761 s each on 16 vCPUs (AMD EPYC, Intel Xeon).", "r²SCAN+rVV10 elastic constants in VASP, 6 runs (100 atoms): 852 to 1,061 s each on 16 vCPUs (AMD EPYC).", "HSE06 levels in VASP, 4 runs (100 atoms): 126 to 232 s each on 16 vCPUs (AMD EPYC, Intel Xeon).", "r²SCAN optical spectrum in VASP, 4 runs (100 atoms): 682 to 845 s each on 16 vCPUs (AMD EPYC).", "melt and quench on the learned potential PET-MAD-S 1.6 (100 atoms): 8,279 s on 4 vCPUs (AMD EPYC)."]}